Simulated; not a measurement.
{"formula": "HfZrPd6", "space_group": "P6_3/mmc", "property": "orbital make-up of the electronic states", "method": {"name": "r²SCAN, with Löwdin's projections of the states", "program": "our DFT code", "known_error": "In our tests on 61 crystals, our DFT code and VASP agreed within 0.05 eV on a centre and 1 point on a share nine times in ten, but another choice of orbitals often changes a share by 10 to 60% of itself, and typically moves a centre by 0.1 eV, or by 0.3 for an early metal's d and 0.7 for a metal's p."}, "notes": ["Our DFT code projects the states on free atoms' orbitals, made orthogonal by Löwdin's method, and our own script averages over energy, so counts and shares are approximate.", "A shell's centre is the mean energy of the middle 80% of its filled states, over all its element's atoms, and its marks are the means around their 10% and 90% points. Its count includes its share of the bonds, so a formally empty shell has one too.", "Energies are from the Fermi level, and states are counted down to −12 eV, or −17 for Hf 5d and Zr 4d. A shell may have gaps between its marks, so its centre is a mean and needn't be a level. Weight in a distant band can pull a mark far out, and the centre too.", "Densities of states are of both spins, and are converged to about 5%, except beside narrow peaks and in dips. Those at the Fermi level are averaged over about 0.1 eV, so beside a steep edge they take in its tail.", "The rest of the states lies in shells that aren't named, such as most elements' outer s, or in no orbital, as between the atoms. Most metals' empty p shells aren't projected on, so their neighbours' counts and shares take in part of that weight.", "These states are calculated without spin–orbit coupling, which would split Hf 5d."], "structure": {"cell": {"a": 5.633, "c": 9.251}, "sites": [["Hf", "2c", "1/3", "2/3", 0.25], ["Zr", "2a", 0, 0, 0], ["Pd", "6g", 0.5, 0, 0], ["Pd", "6h", 0.8304, 0.6608, 0.25]], "relaxed_in": "r²SCAN", "starting_structure": "a calculated one, made by putting other elements into a structure from the Materials Project or the Crystallography Open Database and relaxing it with the learned potential PET-OMat"}, "values": {"filled_shells": {"Hf 5d": {"electrons_per_atom": 2.7, "centre_eV": -3.65, "lower_mark_eV": -5.7, "upper_mark_eV": -1.3}, "Zr 4d": {"electrons_per_atom": 2.8, "centre_eV": -3.49, "lower_mark_eV": -5.6, "upper_mark_eV": -1.2}, "Pd 4d": {"electrons_per_atom": 9.3, "centre_eV": -3.69, "lower_mark_eV": -5.4, "upper_mark_eV": -1.8}}, "states_at_the_fermi_level_per_eV_per_atom": 0.17, "mean_states_per_eV_per_atom_in_ranges_from_the_fermi_level": {"−1.5 to 0 eV": 0.44, "−0.3 to 0 eV": 0.13, "0 to 0.3 eV": 0.21, "0 to 1.5 eV": 0.78}, "shares_at_the_fermi_level_percent": {"Pd 4d": 29, "Hf 5d": 16, "Zr 4d": 16, "the rest": 39}, "states_at_the_fermi_level_per_eV_per_atom_of_its_element": {"Hf 5d": 0.23, "Zr 4d": 0.22, "Pd 4d": 0.067}}, "ground_state": {"method": "r²SCAN", "program": "our DFT code", "energy_above_hull_meV_per_atom": 0, "magnetic_order": "none"}, "notes_on_the_results": {"notes": ["Within 1.5 eV of the Fermi level the density of states, per eV and atom and averaged over about 0.1 eV, is highest (1.64) at +1.00 eV. Within 1.5 eV of the Fermi level it is lowest (0.087) at −0.40 eV."]}, "run_times": {"this_property": ["Our DFT code, r²SCAN single point with density of states (16 atoms, 196 k-points, 1,372-point k-mesh for the density of states): 55 s on 16 vCPUs (Intel Xeon)."]}}